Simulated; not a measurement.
{"formula": "Mo2RhPt5", "space_group": "Amm2", "property": "relaxed structure and formation energy", "method": {"name": "r²SCAN", "program": "dft", "known_error": "On alloys and other crystals with few anions or none in our tests, it missed measured formation enthalpies by 0.05 eV per atom and volumes by 1.5% on average. Its competing phases and elements may have used any of our builds. Put on one zero, their energies agreed within 0.13 meV per atom in nine of ten, but about one magnetic run in fifty ended in another state."}, "notes": ["A learned potential took the relaxation's first steps, and DFT finished it. No distortion of lower symmetry was looked for, except any that an order of spins or orbitals brings, so the crystal may be unstable against one.", "The values with spin–orbit coupling rest on a further run, with no atom moved. All the others leave it out.", "The hull is built from a list of measured and predicted phases of these elements, in the same method. Most of those were relaxed by a learned potential and then loosely by DFT, which in a few left the potential's cell as it was.", "In our tests the cohesive energies of 22 transition metals missed by 0.4 eV per atom on average, and a compound carries its elements' errors in proportion.", "The states at the Fermi level are averaged over about 0.1 eV.", "A label such as Mo1 counts that element's sites, in the structure's order.", "The formation energy is relative to bcc Mo, fcc Rh and fcc Pt.", "Our list of phases has no other structure of this formula, so none was compared."], "structure": {"cell": {"a": 4.578, "b": 5.49, "c": 9.581}, "sites": [["Mo", "2a", 0, 0, 0], ["Mo", "2b", 0.5, 0, 0.3366], ["Rh", "2a", 0, 0, 0.4949], ["Pt", "2b", 0.5, 0, 0.8393], ["Pt", "4d", 0, 0.2435, 0.2527], ["Pt", "4e", 0.5, 0.245, 0.0828]], "relaxed_in": "r²SCAN", "before_relaxation": {"source": "a calculated one from the Open Quantum Materials Database", "space_group": "Amm2", "cell": {"a": 4.55, "b": 5.538, "c": 9.632}, "sites": [["Mo", "2a", 0, 0, 0], ["Mo", "2b", 0.5, 0, 0.3351], ["Rh", "2a", 0, 0, 0.4953], ["Pt", "2b", 0.5, 0, 0.8377], ["Pt", "4d", 0, 0.2431, 0.2524], ["Pt", "4e", 0.5, 0.2448, 0.0812]]}}, "values": {"formation_energy_eV_per_atom": -0.253, "energy_above_hull_meV_per_atom": 69, "cohesive_energy_eV_per_atom": 5.89, "band_gap_eV": 0.0, "states_at_fermi_level_per_eV_per_atom": 0.66, "unenhanced_sommerfeld_coefficient_mJ_per_K2_per_mol_of_atoms": 1.55, "density_g_per_cm3": 17.52, "volume_Å3_per_atom": 15.05, "magnetic_order": "none", "formation_energy_with_spin_orbit_eV_per_atom": -0.246, "band_gap_with_spin_orbit_eV": 0.0, "states_at_fermi_level_with_spin_orbit_per_eV_per_atom": 0.63, "dimensions_of_bonding": 3, "is_polar": true, "nearest_neighbours_Å": {"Pt–Pt": 2.67, "Rh–Pt": 2.68, "Mo–Pt": 2.74, "Mo–Rh": 2.75}, "neighbours": {"Mo1": "2 Rh at 2.75 Å and 10 Pt (4 at 2.76 and 6 at 2.77 Å) [anticuboctahedron]", "Mo2": "10 Pt at 2.74 to 2.78 Å and 2 Rh at 2.75 Å [anticuboctahedron]", "Rh": "8 Pt (2 at 2.68, 4 at 2.81 and 2 at 2.84 Å) and 4 Mo at 2.75 Å [anticuboctahedron]", "Pt1": "8 Pt (2 at 2.69, 4 at 2.81 and 2 at 2.83 Å) and 4 Mo (2 at 2.75 and 2 at 2.76 Å) [anticuboctahedron]", "Pt2": "6 Pt (1 at 2.67, 4 at 2.81 and 1 at 2.82 Å), 2 Rh at 2.68 and 2.84 Å and 4 Mo (1 at 2.76 and 3 at 2.77 Å) [anticuboctahedron]", "Pt3": "6 Pt at 2.69 to 2.83 Å, 4 Mo (1 at 2.74, 2 at 2.77 and 1 at 2.78 Å) and 2 Rh at 2.81 Å [anticuboctahedron]"}, "shortest_distances_of_other_pairs_Å": {"Mo–Mo": 3.9}, "lowest_mixture_of_other_formulas": [{"formula": "MoPt2", "space_group": "Immm", "share_of_atoms": 0.625, "formation_energy_eV_per_atom": -0.387, "structure_is_from": "the Materials Project"}, {"formula": "MoRh2Pt6", "space_group": "P4_2/mnm", "share_of_atoms": 0.281, "formation_energy_eV_per_atom": -0.221, "structure_is_by_analogy": true}, {"formula": "MoRh6Pt2", "space_group": "Fmm2", "share_of_atoms": 0.094, "formation_energy_eV_per_atom": -0.197, "structure_is_from": "our own calculations"}], "energy_above_that_mixture_meV_per_atom": 69}, "notes_on_the_results": {"notes": ["No lower state came from starting with parallel or opposed spins."]}, "run_times": {"relaxation_and_ground_state": ["The learned potential PET-MAD, first guess at the structure, which DFT may not use (8 atoms): 20 s on 4 vCPUs (Intel Xeon).", "r²SCAN single point, 7 runs (8 atoms): from 12 s (256 k-points, light settings) to 29 s (768 k-points) on 4 vCPUs (AMD EPYC), summing to 2.5 min.", "r²SCAN single point, 4 runs (16 atoms, 128 k-points, spin-polarised, light settings): 13 to 30 s each on 16 vCPUs (AMD EPYC), summing to 80 s.", "r²SCAN relaxation (8 atoms, 336 k-points, 5 steps): 10 s on 16 vCPUs (AMD EPYC).", "r²SCAN single point with band energies (8 atoms, 360 k-points, bands at 283 k-points): 18 s on 16 vCPUs (AMD EPYC).", "r²SCAN single point with density of states (8 atoms, 189 k-points, 1,512-point k-mesh for the density of states): 13 s on 16 vCPUs (AMD EPYC).", "r²SCAN+SOC single point with density of states (8 atoms, 189 k-points, 1,512-point k-mesh for the density of states): 28 s on 16 vCPUs (AMD EPYC).", "Together these used 51 vCPU-minutes."]}}